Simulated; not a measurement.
{"formula": "Y3Ni2Ir7", "space_group": "R-3m", "property": "Bader charges", "method": {"name": "r²SCAN, with Bader's analysis of the density", "program": "our DFT code", "known_error": "In our tests on over 100 crystals, our DFT code's and VASP's mean charges of an element differed by 0.01 e in the median, and by about 0.3 e at most, in perchlorates, where our DFT code's match a calculation with all the electrons."}, "notes": ["Sites are numbered by element in the order of the structure's list, and are given only where an element's atoms differ by 0.05 e or more.", "A Bader charge is not an oxidation state: in a salt it's usually smaller, and in an alloy it also counts how the atoms share the space.", "Our own script averages the atoms' charges, and gives any maximum of the density on a bond between two like atoms of a non-metal or metalloid to those atoms.", "Electrons between the atoms, as in an electride, count as an atom's unless the density has a maximum there.", "The values leave out spin–orbit coupling."], "values": {"mean_charges_e": {"Y": 1.79, "Ni": 0.02, "Ir": -0.77}, "charges_of_unlike_sites_e": {"Y1": 1.86, "Y2": 1.76, "Ir1": -0.84, "Ir2": -0.76}, "mean_basin_volumes_Å3": {"Y": 14.0, "Ni": 11.7, "Ir": 19.3}}, "structure": {"cell": {"a": 5.253, "c": 25.214}, "sites": [["Y", "3a", 0, 0, 0], ["Y", "6c", 0, 0, 0.14], ["Ni", "6c", 0, 0, 0.3334], ["Ir", "3b", 0, 0, 0.5], ["Ir", "18h", 0.1657, 0.8343, 0.2539]], "relaxed_in": "r²SCAN", "starting_structure": "a calculated one from the Alexandria database"}, "ground_state": {"method": "r²SCAN", "program": "our DFT code", "energy_above_hull_meV_per_atom": 0, "magnetic_order": "none"}, "run_times": {"this_property": ["Our DFT code, r²SCAN single point with Bader charges (12 atoms, 500 k-points): 42 s on 4 vCPUs (AMD EPYC)."]}}